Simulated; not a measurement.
{"formula": "ScAlO3", "space_group": "Pnma", "property": "point defect", "of": {"defect": "F on O's site", "site": ["O", "4c", 0.4555, 0.25, 0.6208]}, "method": {"name": "r²SCAN supercell at one k-point, searched from several starting structures in PBEsol, corrected for its size, and set against HSE06's band edges", "program": "VASP 6.6.1, with our DFT code for the band edges and the permittivity, and pydefect 0.10.1 for the correction", "known_error": "Twenty donors' levels were 0.15 eV from measured ones on average, but the seven deeper than 0.1 eV were 0.4 off and the worst 1.4; formation energies were 0.5 eV off for Schottky and Frenkel pairs, nearly all in halides, and a like calculation of neutral oxygen vacancies was 0.8 eV off."}, "notes": ["Charges from +1 to −1 were calculated, in a supercell of 80 atoms whose images lie 9.9 Å apart. There, at one mean-value k-point, away from Γ, VASP relaxed nine defect structures with PBEsol, and then, with r²SCAN, the best at each charge that the defect held. A relaxation stops, often at its first step in the second functional, once it is predicted to gain under 4 meV more in the first or 8 meV in the second, and that gain is counted. One that runs out of steps may have up to 50 meV left. The size correction (after Kumagai and Oba) uses a static permittivity of 16 to 20 by axis. Of two sites it is on the one that is lowest at a charge of +1, by 0.05 eV in PBEsol. Its other charges were started only there, and on another site its levels may differ.", "The remaining notes are on the crystal's structure and ground state.", "The gap in r²SCAN is typically 20 to 30% too narrow, by our tests."], "caution": "Some of these results are doubtful; see the notes after them.", "values": {"host_band_gap_eV": 6.57, "stable_charges": [1, 0], "further_charges_may_be_stable": true, "transition_levels": [{"charges": "+1/0", "above_valence_band_eV": 5.61, "below_conduction_band_eV": 0.96, "kind": "electron localised at the defect"}], "formation_energy_with_fermi_level_at_valence_band_top_eV": {"+1": -3.69, "0": 1.92}, "formation_energy_with_fermi_level_in_mid_gap_eV": -0.4, "growth_for_these_energies": {"favours_the_defect": "most", "chemical_potentials_from_elements_at_0_K_eV": {"F": -5.29, "O": -5.42}, "in_equilibrium_with": ["the phases into which the crystal would decompose, in its place", "solid Al₂O₃ from the Materials Project", "solid ScAl₃ from the Materials Project", "solid ScOF from the Materials Project"]}, "unpaired_electrons": {"+1": 0, "0": 1}, "capture_of_a_carrier": {"charge_before": 0, "captures": "hole", "zero_phonon_line_eV": 5.61, "relaxation_energy_eV": 0.97, "mean_phonon_energy_meV": 73, "huang_rhys_factor": 13.3, "classical_barrier_to_nonradiative_capture_eV": 5.55, "emission_peak_if_radiative_eV": 4.64, "emission_width_at_300_K_eV": 0.66}}, "structure": {"cell": {"a": 5.223, "b": 7.211, "c": 4.929}, "sites": [["Sc", "4c", 0.0695, 0.25, 0.4784], ["Al", "4a", 0, 0, 0], ["O", "4c", 0.4555, 0.25, 0.6208], ["O", "8d", 0.1947, 0.5617, 0.6915]], "relaxed_in": "r²SCAN", "starting_structure": "a measured one from the Crystallography Open Database"}, "ground_state": {"method": "r²SCAN", "program": "our DFT code", "energy_above_hull_meV_per_atom": 15, "magnetic_order": "none"}, "notes_on_the_results": {"notes": ["Aligned by the mean electrostatic potential, HSE06's valence-band top lies 0.77 eV below r²SCAN's, and its conduction-band bottom 0.59 eV above r²SCAN's, whose gap is 5.22 eV with the supercell's settings. Unless it is said below, a deep level stays put while those edges move, so its depth changes by that edge's shift.", "At the level (+1/0) the electron is localised on a single Sc (one with 1 F and 8 O neighbours). Its energy is taken from the orbital that it fills, in the distorted cell with that orbital empty, since r²SCAN would spread it out, and moves with the conduction-band bottom from r²SCAN to HSE06. It isn't known whether the defect can turn negative, since no starting structure put a second electron into the first one's distortion.", "At a charge of +1, it has 2 Al at 2.05 Å and 2 Sc at 2.17 to 2.25 Å, where O had 2 Al at 1.91 Å and 2 Sc at 2.06 to 2.13 Å. At a charge of 0 the defect has the localised electron. 88% of its orbital is on one Sc. The Sc's 8 bonds to O, of 2.06 to 2.94 Å, change by between −0.05 and +0.12 Å, and its bond to F, of 2.25 Å, hardly changes.", "These energies put the crystal 15 meV per atom above its competing phases of other formulas, which is within the functional's error, so it is taken as level with them, which narrows the chemical potentials' range or fixes them.", "At a charge of 0 the defect can capture a hole from the valence-band top, which frees 5.61 eV. The atoms then move, by 1.3 amu^½ Å in mass-weighted distance, and give 0.97 eV to phonons, so the emission peaks at 4.64 eV. Of that relaxation, 0.38 eV is the correction for the cell's size, mostly for the ions' polarisation beyond it. The motion and its forces are only those within the cell. By the forces that set off that motion, the phonons' mean energy is 73 meV, and so the Huang–Rhys factor is 13. That makes the band 0.63 eV wide at half its height in the cold, and 0.66 eV at 300 K. The two states' parabolas cross 5.6 eV up, which is the classical barrier to capture without light. Any error in HSE06's gap passes into these energies. Stiff modes rule the phonons' mean energy, so the Huang–Rhys factor is a lower bound. The hole is taken from its band's edge, though by this method it first traps itself in this crystal, by 0.43 eV, which would lower the zero-phonon line by as much. In our tests in GaN, this method's emission peaks were 0.15 to 0.9 eV too low.", "At a charge of −1 the extra electrons spread widely from each of the search's usual starting structures that settled in PBEsol, whose conduction band lies too low. So four distorted starting structures were relaxed again at a k-point where that band lies 0.13 eV higher. None gave a settled structure with those electrons localised in the gap. A DX centre isn't ruled out.", "By this method an electron also traps itself in the perfect crystal, by 0.58 eV, so no more than the rest of its depth binds it to the defect.", "F₂ and O₂ are taken as no richer than at 1000 K and 1 bar, and all else is at 0 K. With the Fermi level less than 3.69 eV above the valence-band top its energy is below zero, so it would form until it had pushed the Fermi level back.", "Only the nearest neighbours are listed, so longer bonds may be left out. HSE06 often makes so wide a gap too narrow, by a few tenths of an eV or, in the widest, by over 2 eV, so levels may lie further from one edge or both than is given, and one just inside the true gap may be missed. The edges' error also passes into the formation energies of charged states, and of those with a shallow or localised carrier."]}, "run_times": {"this_property": ["Our DFT code, r²SCAN single point (20 atoms, 72 k-points): 7 s on 4 vCPUs (AMD EPYC).", "Our DFT code, HSE06 single point with band energies (20 atoms, 36 k-points, bands at 4 k-points): 47 s on 16 vCPUs (AMD EPYC).", "Our DFT code, r²SCAN single point with band energies (20 atoms, 96 k-points, bands at 4 k-points): 13 s on 4 vCPUs (AMD EPYC).", "Our DFT code, r²SCAN DFPT Γ-point phonons, permittivity and Born charges with their ground state (20 atoms, 72 k-points, further k-points of its own for the field's response): 28 s on 16 vCPUs (AMD EPYC).", "pydefect, finite-size charge corrections, 11 runs: 2 to 3 s each on 4 vCPUs (AMD EPYC), summing to 23 s.", "Its runs, timed or not, include those on the perfect crystal, and any on an element, but not those behind its hull of competing phases."]}}